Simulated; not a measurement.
{"formula": "SrBi2B4O10", "space_group": "P-1", "property": "refractive index and optical absorption", "method": {"name": "r²SCAN by independent particles, moved to HSE06's gap, without excitons, local fields, phonons or spin–orbit coupling", "program": "dft", "known_error": "In our tests on 54 crystals with direct gaps over 1.2 eV, it missed the refractive index measured below the gap by 3% on average, while Abbe numbers were about a quarter too high, and absorption near the edge was often only half the measured."}, "notes": ["If p, d or f levels of Bi form a band edge, spin–orbit coupling mixes them, which can brighten a weak or forbidden transition, though not one that parity forbids, and can shrink the spread between polarisations.", "The onsets share the error of HSE06's gap. In our tests on 56 compounds of Tl, Pb or Bi, HSE06 without spin–orbit coupling missed the measured gap by 0.5 eV on average, and was usually too wide.", "Coordinates of k are in the reciprocal axes of the conventional cell.", "The remaining notes are on the crystal's structure and ground state.", "With spin–orbit coupling a gap in r²SCAN is usually too narrow, so it needn't be nearer the real one than the gap without."], "caution": "Some of these results are doubtful; see the notes after them.", "values": {"refractive_index_at_long_wavelengths": 1.89, "electronic_permittivity": 3.58, "refractive_index_at_589_nm": 1.93, "refractive_index_at_589_nm_by_polarisation": {"at 8° from b": 1.89, "at 47° from a": 1.94, "at 26° from c": 1.96}, "birefringence_at_long_wavelengths": 0.061, "birefringence_at_589_nm": 0.065, "abbe_number": 33, "onset_of_direct_absorption_at_1_per_μm_eV": 4.98, "onset_above_band_gap_eV": 0.0, "onset_of_direct_absorption_at_10_per_μm_eV": 5.07, "direct_absorption_at_589_nm_per_μm": 0, "efficiency_of_an_ideal_solar_cell_0.5_μm_thick_by_direct_absorption_percent": 0.0}, "structure": {"cell": {"a": 6.814, "b": 6.896, "c": 9.823, "alpha": 96.16, "beta": 109.12, "gamma": 101.61}, "sites": [["Sr", "2i", 0.0344, 0.3488, 0.166], ["Bi", "2i", 0.2653, 0.8613, 0.3361], ["Bi", "2i", 0.3017, 0.4775, 0.5978], ["B", "2i", 0.1542, 0.8921, 0.6326], ["B", "2i", 0.2005, 0.1998, 0.8248], ["B", "2i", 0.3975, 0.7042, 0.073], ["B", "2i", 0.4136, 0.2498, 0.0956], ["O", "2i", 0.0595, 0.317, 0.7493], ["O", "2i", 0.0824, 0.6842, 0.6056], ["O", "2i", 0.1149, 0.985, 0.7516], ["O", "2i", 0.211, 0.6681, 0.0947], ["O", "2i", 0.2202, 0.2085, 0.982], ["O", "2i", 0.2513, 0.9941, 0.5517], ["O", "2i", 0.3553, 0.6073, 0.4142], ["O", "2i", 0.3964, 0.7269, 0.933], ["O", "2i", 0.4125, 0.2799, 0.8176], ["O", "2i", 0.4226, 0.2774, 0.2363]], "relaxed_in": "r²SCAN", "starting_structure": "a calculated one from the Materials Project"}, "ground_state": {"method": "r²SCAN", "program": "dft", "energy_above_hull_meV_per_atom": 0, "magnetic_order": "none"}, "notes_on_the_results": {"notes": ["Every transition is moved up by 0.78 eV, which makes the least direct gap 4.98 eV, as in HSE06. That is also its band gap.", "The transition across r²SCAN's least direct gap, at a point near k = (0.31, 0.32, −0.09), is weak: its Kane energy 2|p|²/m is 0.58 eV, as a mean over polarisations. The first transition at that point whose mean Kane energy is 1 eV or more lies 1.34 eV higher. But absorption is strong just above that gap, so the transition across the least direct gap doesn't describe the edge.", "Some polarisation reaches 1 per μm at 4.98 eV, and at 5.08 eV all of them do, a spread of 0.10 eV. The first polarisation lies at 25° from c and the last at 37° from b, 88° apart.", "Up to 12 eV, the mean ε₂, smoothed, has a peak of 4.2 at 7.0 eV.", "Spin–orbit coupling, which is left out, narrows the least direct gap by 0.61 eV, and may move the onsets by as much.", "The remaining notes are on the crystal's structure and ground state.", "Without spin–orbit coupling, a wide gap in r²SCAN of an oxide of Bi is typically within about 10% of the measured edge of absorption."]}, "run_times": {"this_property": ["HSE06 single point with band energies (34 atoms, 18 k-points, bands at 5 k-points): 46 s on 16 vCPUs (AMD EPYC).", "r²SCAN single point with independent-particle optics, 2 runs (34 atoms, 48 k-points): 20 s (1 k-point for the optics, 66 empty bands) and 5.6 min (104 empty bands) on 16 vCPUs (AMD EPYC).", "Together these used 1.8 vCPU-hours."]}}